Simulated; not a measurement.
{"formula": "TiNiGe2", "space_group": "P4/nmm", "property": "magnetic ground state among collinear orders", "method": {"name": "r²SCAN", "program": "dft", "known_error": "On metals of V to Ni other than oxides and halides in our tests, it told rightly whether a magnet has a net moment or is an antiferromagnet in 82 of 96, made strong magnets' net moments 14% too large on average, and gave moments to 13 of 22 that have no magnetic order. Its competing phases and elements may have used any of our builds. Put on one zero, their energies agreed within 0.13 meV per atom in nine of ten, but about one magnetic run in fifty ended in another state."}, "notes": ["The moments are spins alone, and a site's is that within a sphere whose radius is about 0.4 of its atom's shortest bond.", "The polarisation is averaged over about 0.1 eV.", "Moments that are too large can reverse the polarisation's sign, as they do in iron.", "In our tests r²SCAN made most magnetic metals' net moments too large, a few by over half. A weak moment can be several times too large, and even a large one may not be real."], "caution": "Some of these results are doubtful; see the notes after them.", "values": {"magnetic_order": "ferromagnetic", "kind_of_order_is_decided_in_this_method": false, "net_moment_μB_per_formula_unit": 0.57, "magnetisation_T": 0.12, "site_moments_μB": {"Ti": 0.15, "Ni": 0.43}, "spin_polarisation_at_fermi_level_percent": 17, "list_of_orders": [{"order": "parallel spins", "energy_meV_per_magnetic_atom": 0}, {"order": "the ground state's order", "energy_meV_per_magnetic_atom": 1.9}, {"order": "spins opposed in half of the Ni–Ni pairs at 2.60 Å (no moment on Ti and 0.2 μB on Ni)", "energy_meV_per_magnetic_atom": 9.4}, {"order": "no moments", "energy_meV_per_magnetic_atom": 14.1}]}, "structure": {"origin_choice": 2, "cell": {"a": 3.68, "c": 8.563}, "sites": [["Ti", "2c", 0.25, 0.25, 0.2599], ["Ni", "2a", 0.75, 0.25, 0], ["Ge", "2b", 0.75, 0.25, 0.5], ["Ge", "2c", 0.25, 0.25, 0.8248]], "relaxed_in": "r²SCAN", "starting_structure": "a calculated one from the Alexandria database"}, "ground_state": {"method": "r²SCAN", "program": "dft", "energy_above_hull_meV_per_atom": 122}, "notes_on_the_results": {"notes": ["By their coarse meshes of k-points, the list's energies can be several meV off.", "The magnetic order is undecided, since the lowest states are too close to rank with confidence. One of them has opposed spins and no net moment, and the values are for another. DFT often gives a metal weak moments that the real one lacks, so this one's may not be real.", "This is the lowest state found from 14 collinear starts. The list's distances and energies, per Ni, are from rougher runs with fewer k-points, on the structure relaxed from parallel spins. With the full k-points, and relaxed only where that promised a gain, the best other state lies 0.9 meV per Ni higher."]}}